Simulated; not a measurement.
{"formula": "GeO", "space_group": "Pca2_1", "property": "relaxed structure and formation energy", "method": {"name": "r²SCAN+rVV10", "program": "dft", "known_error": "On layered crystals in our tests, it missed measured formation enthalpies by 0.08 eV per atom and volumes by 1.9% on average. Its competing phases and elements may have used any of our builds. Put on one zero, their energies agreed within 0.13 meV per atom in nine of ten, but about one magnetic run in fifty ended in another state."}, "notes": ["A learned potential took the relaxation's first steps, and DFT finished it. No distortion of lower symmetry was looked for, except any that an order of spins or orbitals brings, so the crystal may be unstable against one.", "The hull is built from a list of measured and predicted phases of these elements, in the same method. Most of those were relaxed by a learned potential and then loosely by DFT, which in a few left the potential's cell as it was.", "The formation energy is relative to diamond Ge and O₂ molecules.", "The gap in r²SCAN+rVV10 is typically 20 to 30% too narrow, by our tests."], "structure": {"cell": {"a": 5.054, "b": 5.268, "c": 4.739}, "sites": [["Ge", "4a", 0.0372, 0.22, 0], ["O", "4a", 0.1232, 0.0951, 0.369]], "relaxed_in": "r²SCAN+rVV10", "before_relaxation": {"source": "a guess, made by putting other elements into another crystal's structure, and relaxing or resizing it with learned potentials", "space_group": "Pca2_1", "cell": {"a": 5.251, "b": 5.381, "c": 4.813}, "sites": [["Ge", "4a", 0.0502, 0.2109, 0], ["O", "4a", 0.1274, 0.0793, 0.3604]]}}, "values": {"formation_energy_eV_per_atom": -1.257, "energy_above_hull_meV_per_atom": 170, "cohesive_energy_eV_per_atom": 4.71, "band_gap_eV": 2.18, "gap_is_direct": false, "least_direct_gap_eV": 2.26, "density_g_per_cm3": 4.67, "volume_Å3_per_atom": 15.77, "magnetic_order": "none", "dimensions_of_bonding": 2, "is_polar": true, "nearest_neighbours_Å": {"Ge–O": 1.92}, "neighbours": {"Ge": "3 O (1 at 1.92, 1 at 1.94 and 1 at 1.95 Å) [GeO₃ trigonal pyramid]", "O": "3 Ge (1 at 1.92, 1 at 1.94 and 1 at 1.95 Å)"}, "shortest_distances_of_other_pairs_Å": {"Ge–Ge": 3.2}, "lowest_mixture_of_other_formulas": [{"formula": "GeO2", "space_group": "P4_2/mnm", "share_of_atoms": 0.75, "formation_energy_eV_per_atom": -1.903, "structure_is_from": "the Materials Project"}, {"formula": "Ge", "share_of_atoms": 0.25}], "energy_above_that_mixture_meV_per_atom": 170}, "measured": ["Measured on GeO (phase not stated): formation enthalpy -261.9 kJ/mol, or -1.357 eV/atom (298 K).", "Measured on GeO (phase not stated): formation enthalpy -261.9 kJ/mol (298 K)."], "notes_on_the_results": {"notes": ["Through its 3 O, Ge shares corners with 6 Ge (Ge–O–Ge 112 to 124°).", "The strongest bonds, judged by their lengths, form layers, and the shortest contact between those is Ge–O at 3.75 Å.", "Another structure of this formula, one built by analogy with a form of PbO, in space group Pbcm, lies 108 meV per atom above the crystal.", "The relaxed crystal is itself among the listed phases, one built by analogy with a form of PbO.", "No moments survive from a start with parallel spins.", "The band gap is indirect, from Γ to a point near k = (0, 0.15, 0). At their nearest, the two edges' k-points lie 0.18 Å⁻¹ apart. The least direct gap lies at Γ. Here k is in the reciprocal axes of the conventional cell."]}, "run_times": {"relaxation_and_ground_state": ["The learned potential PET-MAD, first guess at the structure, which DFT may not use (8 atoms): 18 s on 4 vCPUs (AMD EPYC).", "r²SCAN+rVV10 single point (8 atoms, 72 k-points, spin-polarised): 10 s on 4 vCPUs (AMD EPYC).", "r²SCAN+rVV10 relaxation (8 atoms, 72 k-points, 8 steps): 13 s on 4 vCPUs (AMD EPYC).", "r²SCAN+rVV10 relaxation (8 atoms, 300 k-points, 2 steps): 7 s on 16 vCPUs (AMD EPYC).", "r²SCAN+rVV10 single point with band energies, 2 runs (8 atoms, 96 k-points): 7 s (bands at 21 k-points) and 13 s (bands at 114 k-points) on 4 vCPUs (AMD EPYC).", "Together these used 5.9 vCPU-minutes."]}}